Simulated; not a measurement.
{"formula": "Y4Zr3O12", "space_group": "P-1", "property": "point defect", "of": {"defect": "F on O's site", "site": ["O", "2i", 0.3138, 0.0662, 0.9406]}, "method": {"name": "r²SCAN supercell at one k-point, searched from several starting structures in PBEsol, relaxed in VASP, given its energies by single points in our DFT code, corrected for its size, and set against HSE06's band edges", "program": "VASP 6.6.1 for the supercells' structures, with our DFT code for their energies, our DFT code for the band edges and the permittivity, and pydefect 0.10.1 for the correction", "known_error": "Twenty donors' levels were 0.15 eV from measured ones on average, but the seven deeper than 0.1 eV were 0.4 off and the worst 1.4; formation energies were 0.5 eV off for Schottky and Frenkel pairs, nearly all in halides, and a like calculation of neutral oxygen vacancies was 0.8 eV off. All those tests but the oxygen vacancies' had VASP's energies for the supercells, and not our DFT code's. The cells weren't relaxed again in our DFT code, which would usually change the energies only slightly. A capture's relaxation and emission peak are more sensitive to that."}, "notes": ["The remaining notes are on the crystal's structure and ground state.", "The gap in r²SCAN is typically 20 to 30% too narrow, by our tests."], "caution": "Some of these results are doubtful; see the notes after them.", "values": {"host_band_gap_eV": 5.83, "stable_charges": [1, 0, -1], "transition_levels": [{"charges": "+1/0", "above_valence_band_eV": 4.98, "below_conduction_band_eV": 0.85, "kind": "electron localised at the defect"}, {"charges": "0/-1", "above_valence_band_eV": 5.04, "below_conduction_band_eV": 0.79}], "formation_energy_with_fermi_level_at_valence_band_top_eV": {"+1": -3.95, "0": 1.03, "-1": 6.07}, "formation_energy_with_fermi_level_in_mid_gap_eV": -1.04, "growth_for_these_energies": {"favours_the_defect": "most", "chemical_potentials_from_elements_at_0_K_eV": {"F": -5.6, "O": -5.5}, "in_equilibrium_with": ["solid Y₂Zr₄O₁₁ from our own calculations", "solid ZrO (structure by analogy)", "solid YOF from the Materials Project"]}, "unpaired_electrons": {"+1": 0, "0": 1, "-1": 0}, "capture_of_a_carrier": {"charge_before": 0, "captures": "hole", "zero_phonon_line_eV": 4.98, "relaxation_energy_eV": 1.01, "mean_phonon_energy_meV": 64, "huang_rhys_factor": 15.7, "classical_barrier_to_nonradiative_capture_eV": 3.91, "emission_peak_if_radiative_eV": 3.97, "emission_width_at_300_K_eV": 0.65}}, "structure": {"cell": {"a": 6.318, "b": 6.37, "c": 6.552, "alpha": 99.88, "beta": 98.48, "gamma": 99.61}, "sites": [["Y", "2i", 0.3027, 0.1345, 0.6097], ["Y", "2i", 0.3871, 0.6996, 0.8659], ["Zr", "1a", 0, 0, 0], ["Zr", "2i", 0.1518, 0.6025, 0.3301], ["O", "2i", 0.0224, 0.6788, 0.8823], ["O", "2i", 0.0787, 0.9126, 0.3046], ["O", "2i", 0.1716, 0.4303, 0.5746], ["O", "2i", 0.3138, 0.0662, 0.9406], ["O", "2i", 0.4114, 0.8115, 0.5657], ["O", "2i", 0.4137, 0.5837, 0.1795]], "relaxed_in": "r²SCAN", "starting_structure": "a calculated one from the Materials Project"}, "ground_state": {"method": "r²SCAN", "program": "our DFT code", "energy_above_hull_meV_per_atom": 0, "magnetic_order": "none"}, "notes_on_the_results": {"notes": ["Charges from +1 to −1 were calculated, in a supercell of 76 atoms whose images lie 9.7 Å apart. There, at one mean-value k-point, away from Γ, VASP relaxed 13 defect structures with PBEsol, and then, with r²SCAN, the best at each charge that the defect held. A relaxation stops, often at its first step in the second functional, once it is predicted to gain under 4 meV more in the first or 8 meV in the second, and that gain is counted. One that runs out of steps may have up to 50 meV left. The size correction (after Kumagai and Oba) uses a static permittivity of 17 to 22 by axis. Of three sites it is on the one that is lowest at a charge of +1, by 0.08 and 0.13 eV in PBEsol. Its other charges were started only there, and on another site its levels may differ. Of the six sites that O has, only three were calculated.", "Aligned by the mean electrostatic potential, HSE06's valence-band top lies 0.75 eV below r²SCAN's, and its conduction-band bottom 0.37 eV above r²SCAN's, whose gap is 4.70 eV with the supercell's settings. Unless it is said below, a deep level stays put while those edges move, so its depth changes by that edge's shift.", "The formation energies and levels are from single points in our DFT code with r²SCAN, at the same k-point, on the structures that VASP relaxed: the perfect cell's and the defect's at charges of +1, 0 and −1, and also as the trapped electron distorts it. The elements' energies are our DFT code's too, as the chemical potentials are. The structures, the spins, the orbitals that decide which states count and the relaxation that follows a capture are VASP's. So are r²SCAN's own gap and band edges above, and the energy by which the perfect crystal traps a carrier, which therefore compares only roughly with the energies here.", "At the level (+1/0) the electron is localised on a single Zr (one with 1 F and 5 O neighbours). Its energy is taken from the orbital that it fills, in the distorted cell with that orbital empty, since r²SCAN would spread it out, and moves with the conduction-band bottom from r²SCAN to HSE06.", "At a charge of +1, it has 1 Zr at 2.22 Å, 3 Y at 2.33 to 2.62 Å and 1 O at 2.63 Å, where O had 1 Zr at 2.06 Å, 3 Y at 2.26 to 2.44 Å and 1 O at 2.68 Å. At a charge of −1, it has 1 Zr at 2.21 Å, 3 Y at 2.29 to 2.63 Å and 2 O at 2.67 to 2.69 Å, where O had 1 Zr at 2.06 Å, 3 Y at 2.26 to 2.44 Å and 2 O at 2.68 to 2.75 Å. At a charge of 0 the defect has the localised electron. 71% of its orbital is on one Zr. The Zr's 5 bonds to O, of 1.96 to 2.17 Å, lengthen by between 0.04 and 0.12 Å, and its bond to F, of 2.22 Å, lengthens by 0.03 Å.", "At a charge of 0 the defect can capture a hole from the valence-band top, which frees 4.98 eV. The atoms then move, by 2.1 amu^½ Å in mass-weighted distance, and give 1.01 eV to phonons, so the emission peaks at 3.97 eV. Of that relaxation, 0.30 eV is the correction for the cell's size, mostly for the ions' polarisation beyond it. The motion and its forces are only those within the cell. By the forces that set off that motion, the phonons' mean energy is 64 meV, and so the Huang–Rhys factor is 16. That makes the band 0.60 eV wide at half its height in the cold, and 0.65 eV at 300 K. The two states' parabolas cross 3.9 eV up, which is the classical barrier to capture without light. Any error in HSE06's gap passes into these energies. Stiff modes rule the phonons' mean energy, so the Huang–Rhys factor is a lower bound. The hole is taken from its band's edge, though by this method it first traps itself in this crystal, by 0.74 eV, which would lower the zero-phonon line by as much. In our tests in GaN, this method's emission peaks were 0.15 to 0.9 eV too low.", "By this method an electron also traps itself in the perfect crystal, by 0.49 eV, so no more than the rest of its depth binds it to the defect.", "F₂ and O₂ are taken as no richer than at 1000 K and 1 bar, and all else is at 0 K. With the Fermi level less than 3.95 eV above the valence-band top its energy is below zero, so it would form until it had pushed the Fermi level back.", "The charge 0 is stable by only 0.03 eV, which is within this method's error, so it may not be stable at all. Only the nearest neighbours are listed, so longer bonds may be left out. HSE06 often makes so wide a gap too narrow, by a few tenths of an eV or, in the widest, by over 2 eV, so levels may lie further from one edge or both than is given, and one just inside the true gap may be missed. The edges' error also passes into the formation energies of charged states, and of those with a shallow or localised carrier."]}, "run_times": {"this_property": ["Our DFT code, r²SCAN single point, 6 runs: from 14 s (19 atoms, 48 k-points) to 99 s (76 atoms, 1 k-point, spin-polarised) on 4 vCPUs (Intel Xeon), summing to 4.5 min.", "Our DFT code, HSE06 single point with band energies (19 atoms, 3×3×3 k-mesh, bands at 8 k-points): 1.9 min on 16 vCPUs (Intel Xeon).", "Our DFT code, r²SCAN single point with band energies, 2 runs (19 atoms, 100 k-points): 33 s (bands at 4 k-points) and 33 s (bands at 14 k-points) on 4 vCPUs (Intel Xeon).", "Our DFT code, r²SCAN DFPT Γ-point phonons, permittivity and Born charges with their ground state (19 atoms, 48 k-points, further k-points of its own for the field's response): 32 s on 16 vCPUs (AMD EPYC).", "pydefect, finite-size charge corrections, 20 runs: 2 to 5 s each on 4 vCPUs (AMD EPYC), summing to 49 s.", "Its runs, timed or not, include those on the perfect crystal, and any on an element, but not those behind its hull of competing phases."]}}